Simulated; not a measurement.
{"formula": "TiO2", "space_group": "Pbca", "property": "point defect", "of": {"defect": "Si on Ti's site"}, "method": {"name": "r²SCAN supercell at one k-point, searched from several starting structures in PBEsol, relaxed in VASP, given its energies by single points in our DFT code, corrected for its size, and set against HSE06's band edges", "program": "VASP 6.6.1 for the supercells' structures, with our DFT code for their energies, our DFT code for the band edges and the permittivity, and pydefect 0.10.1 for the correction", "known_error": "This sort of defect wasn't checked systematically, but donors' levels deeper than 0.1 eV were 0.4 eV from measured ones on average, and anion vacancies' 0.6 eV; formation energies were 0.5 eV off for Schottky and Frenkel pairs, nearly all in halides, and a like calculation of neutral oxygen vacancies was 0.8 eV off. All those tests but the oxygen vacancies' had VASP's energies for the supercells, and not our DFT code's. The cells weren't relaxed again in our DFT code, which would usually change the energies only slightly."}, "notes": ["Charges from +4 to −2 were calculated, in a supercell of 96 atoms whose images lie 10.7 Å apart. There, at one mean-value k-point, away from Γ, VASP relaxed 19 defect structures with PBEsol, and then, with r²SCAN, the best at each charge that the defect held. A relaxation stops, often at its first step in the second functional, once it is predicted to gain under 4 meV more in the first or 8 meV in the second, and that gain is counted. One that runs out of steps may have up to 50 meV left. The size correction (after Kumagai and Oba) uses a static permittivity of 51 to 78 by axis.", "An electron that might trap itself beside it wasn't sought. Only the nearest neighbours are listed, so longer bonds may be left out. In such a compound of Ti, HSE06's gap may be too wide as well as too narrow, and the levels' depths err with it. The edges' error also passes into the formation energies of charged states, and of those with a shallow or localised carrier.", "The remaining notes are on the crystal's structure and ground state.", "The gap in r²SCAN is typically 20 to 30% too narrow, by our tests."], "caution": "Some of these results are doubtful; see the notes after them.", "structure": {"cell": {"a": 5.135, "b": 9.189, "c": 5.454}, "sites": [["Ti", "8c", 0.1382, 0.129, 0.0944], ["O", "8c", 0.0353, 0.7302, 0.11], ["O", "8c", 0.1829, 0.5103, 0.3511]], "relaxed_in": "r²SCAN", "starting_structure": "a measured one from the Crystallography Open Database"}, "values": {"host_band_gap_eV": 3.87, "stable_charges": null, "transition_levels": [{"charges": "+3/+2", "above_valence_band_eV": null, "below_conduction_band_eV": null}, {"charges": "+2/0", "above_valence_band_eV": null, "below_conduction_band_eV": null}], "formation_energy_with_fermi_level_at_valence_band_top_eV": {"+3": null, "+2": null, "+1": 0.47, "0": 1.15}, "formation_energy_with_fermi_level_in_mid_gap_eV": 1.15, "growth_for_these_energies": {"favours_the_defect": "most", "chemical_potentials_from_elements_at_0_K_eV": {"Si": -1.11, "Ti": -2.01}, "in_equilibrium_with": ["solid SiO₂ from the Materials Project"]}, "unpaired_electrons": {"+3": null, "+2": 0, "0": 0}}, "ground_state": {"method": "r²SCAN", "program": "our DFT code", "energy_above_hull_meV_per_atom": 0, "magnetic_order": "none"}, "notes_on_the_results": {"notes": ["Aligned by the mean electrostatic potential, HSE06's valence-band top lies 0.63 eV below r²SCAN's, and its conduction-band bottom 0.51 eV above r²SCAN's, whose gap is 2.72 eV with the supercell's settings. Unless it is said below, a deep level stays put while those edges move, so its depth changes by that edge's shift.", "The formation energies and levels are from single points in our DFT code with r²SCAN, at the same k-point, on the structures that VASP relaxed: the perfect cell's and the defect's at charges of +4, +3, +2, +1 and 0, and also as the trapped hole distorts it. The elements' energies are our DFT code's too, as the chemical potentials are. The structures, the spins, the orbitals that decide which states count and the relaxation that follows a capture are VASP's. So are r²SCAN's own gap and band edges above.", "At a charge of 0, it has 6 O at 1.78 to 1.85 Å, where Ti had 6 O at 1.86 to 2.06 Å. At a charge of +3, with one unpaired electron and 71% of the atoms' spin on two O, it has 5 O at 1.62 to 1.88 Å, where Ti had 6 O at 1.86 to 2.06 Å (of which 1 O is now 2.55 Å away), and lies 0.6 Å off the site, and one O atom has moved 1.3 Å off its site.", "The closed shell at a charge of +2 came out unstable beside a stable open one, from whose structure it wasn't started. So a lower form or spin of it may have been missed, and its energy and levels aren't settled.", "These numbers aren't settled, and are only for information. With the Fermi level at the valence-band top, the formation energy came out at −0.27 eV at a charge of +2.", "O₂ is taken as no richer than at 1000 K and 1 bar, and all else is at 0 K. With the Fermi level near enough to the valence-band top its energy is below zero, so it would form until it had pushed the Fermi level back.", "Another form of this crystal is 5 meV per atom lower, so this one may be unstable to a distortion that this supercell can't hold.", "With two or more holes, this defect may have a lower structure than the search found, since the atoms around it can then bond or move in more ways than were tried. So the values that this is likeliest to change aren't given, and the others are for the structures that were found."]}, "run_times": {"this_property": ["Our DFT code, r²SCAN single point, 8 runs: from 10 s (24 atoms, 36 k-points) to 79 s (96 atoms, 1 k-point, spin-polarised, charged cell) on 4 vCPUs, summing to 6.2 min.", "Our DFT code, HSE06 single point with band energies (24 atoms, 54 k-points, bands at 1 k-point): 77 s on 16 vCPUs (AMD EPYC).", "Our DFT code, r²SCAN single point with band energies, 2 runs (24 atoms, 72 k-points): 15 s (bands at 4 k-points) and 37 s (bands at 14 k-points) on 4 vCPUs.", "Our DFT code, r²SCAN DFPT Γ-point phonons, permittivity and Born charges with their ground state (24 atoms, 72 k-points, further k-points of its own for the field's response): 79 s on 16 vCPUs (AMD EPYC).", "pydefect, finite-size charge corrections, 32 runs: 1 to 5 s each on 4 vCPUs (AMD EPYC), summing to 85 s.", "Its runs, timed or not, include those on the perfect crystal, and any on an element, but not those behind its hull of competing phases."]}}